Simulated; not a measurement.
{"fragment": "CHCC", "formula": "C3H", "face": "Al₃Ti(110)", "about": "Part of a network of reactions for the thermal atomic layer deposition of Al3Ti on itself. The slab was cut from the crystal at rev-vdW-DF2's lattice (a = 3.833, c = 8.610 Å), and is 8.1 Å thick, with its lowest 57% of atoms held and Al outermost. In rev-vdW-DF2 it had the lowest surface energy of 23 endings of 9 low-index faces that aren't polar, each in its smallest cell, at chemical potentials midway between those of the film's equilibria with its two neighbouring solids. In rev-vdW-DF2's tests of this slab with Cl, CO and an adatom, a finer k-mesh than the energies' moved an energy of adsorption by up to 0.03 eV (1.9%), a wider cell (where the site was the same) by 0.007 eV (0.5%), and more held layers by 0.07 eV (4.5%), where the percentages are of those energies' mean size.", "method": "Plane-wave PAW DFT. rev-vdW-DF2 made the structures and vibrations, from starts that learned potentials proposed, and r²SCAN+rVV10, optB88-vdW and RPBE are single points on those structures. optB88-vdW is close kin to rev-vdW-DF2, so their agreement shows little, and RPBE has no dispersion, so it binds large fragments too weakly. A star marks what is adsorbed. Each fragment is alone in its cell on a clean face, where a film that grows is crowded and rough. Energies are electronic, with no zero-point energy unless they say so. The slab is Al66Ti18, with its lowest 48 atoms held, in a cell of 1.40 nm² by 25 Å, with a dipole correction. Its k-mesh is 2×2 shifted for structures and 3×3 shifted for energies, which are extrapolated from a Gaussian smearing of 0.2 eV. Each energy had a search for lower electronic states. rev-vdW-DF2's also tested for a magnet, and the other methods have spin only where it found one. Free molecules and solids were relaxed in rev-vdW-DF2 too, in cells and meshes of their own, and each method has one cutoff for them and the slab. Atoms count as bonded within 1.22 times the sum of their covalent radii plus 0.1 Å, and hollows of different stacking aren't told apart. Wavenumbers are with the slab held still, so by the reduced mass the stretch of a bond to one of its atoms is too low, by up to about half where that atom is much the lighter.", "search": "The learned potential PET-MAD relaxed 112 starts, which were made by docking it at random sites. It then tried 64 changes to the lowest. Another learned potential relaxed 144 more starts. DFT relaxed 2 of the proposed structures.", "known_errors": ["Against 9 binding energies of H, O and small molecules on Ru, Rh and Ir, derived from measurements, the mean absolute error was 0.33 eV (29% of the mean size) in rev-vdW-DF2, 0.49 (43%) in r²SCAN+rVV10, 0.33 (29%) in optB88-vdW and 0.29 (25%) in RPBE. In rev-vdW-DF2, all of them were too strong. RPBE's error is mostly that of NH₃ and two alkanes, which it binds too weakly or not at all. In rev-vdW-DF2, 7 differences between them of over 0.2 eV (0.61 on average) were 25% off, and 100% had the right sign. So rev-vdW-DF2 missed our pass mark (0.2 eV and 25%, with differences under 50% off and 85% right in sign). Trends between faces are barely tested. No measured case had a halogen, a precursor or a large ligand, or was on Mo or a compound.", "A random 75 early fragments were searched again, about three times as hard and from another seed. In rev-vdW-DF2 that found a state over 0.1 eV lower (3% of a mean formation energy) in 6 of them, by at most 0.8 eV. The larger ones among them had had about 50 to 65 starts on PET-MAD, where later ones have 112."], "first_starts_that_became_something_else_on_PET-MAD": {"CCHC*": 2}, "formation_energy_eV": {"reaction": "3 CH4(g) → CHCC* + 5.5 H2(g)", "rev-vdW-DF2": 4.06, "r²SCAN+rVV10": 4.56, "optB88-vdW": 3.97, "RPBE": 4.94, "range": "0.97 eV, 22% of their mean size (0.59 eV without RPBE)", "signs": "agree"}, "in_rev-vdW-DF2": {"bonded": "C to 2 Al and 1 Ti (×2); C to 2 Al", "bonds_to_the_slab_Å": {"C1–Al(s)": [1.98, 1.98], "C1–Ti(s)": [2.27], "C2–Ti(s)": [2.2], "C2–Al(s)": [2.44, 2.44], "C3–Al(s)": [2.06, 2.06]}, "own_bonds_Å": {"C1–C2": 1.36, "C2–C3": 1.39, "C3–H4": 1.1}, "bader_charge_e": -3.03, "bader_charges_e": {"C1": -1.49, "C2": -0.55, "C3": -1.03, "H4": 0.04}, "work_function_eV": {"clean": 4.3, "with_it": 4.29}, "d_band_centre_of_the_bonded_atoms_when_clean_eV": 1.23, "largest_move_of_a_slab_atom_Å": 0.16, "wavenumbers_cm-1": "230 312 327 387 410 493 500 776 943 1063 1523 2953", "poses_and_their_eV_above_it_on_the_structures_mesh": [["C to 2 Al and 1 Ti (×2); C to 2 Al", 0.0], ["C to 2 Al and 1 Ti (×2); C to 2 Al", 0.68]], "structure_Å": "C1 0.00 0.00 0.73; C2 0.00 -1.35 0.85; C3 0.00 -2.59 1.50; H4 0.00 -2.68 2.60; Ti(s) 0.00 -0.98 -1.31; Al(s) 1.44 1.20 0.11; Al(s) -1.44 1.20 0.11; Al(s) -1.39 -3.22 0.12; Al(s) 1.39 -3.21 0.12"}, "run_times": ["a search for a fragment's poses with the learned potential PET-MAD (88 atoms): 428 s on 16 vCPUs (AMD EPYC).", "relaxations with a learned potential, and not DFT (88 atoms): 16 s on one shared H100.", "rev-vdW-DF2 relaxation of a slab, 3 runs (84 to 88 atoms): 22 to 356 s each on 16 vCPUs (AMD EPYC, Intel Xeon).", "rev-vdW-DF2 single point on a slab, with a search for lower electronic states, 3 runs (84 to 88 atoms): 16 to 228 s each on 16 vCPUs (AMD EPYC).", "r²SCAN+rVV10 single point on a slab, with a search for lower electronic states, 2 runs (84 to 88 atoms): 87 to 123 s each on 16 vCPUs (AMD EPYC).", "optB88-vdW single point on a slab, with a search for lower electronic states, 2 runs (84 to 88 atoms): 23 to 98 s each on 16 vCPUs (AMD EPYC, Intel Xeon).", "RPBE single point on a slab, with a search for lower electronic states, 2 runs (84 to 88 atoms): 21 to 42 s each on 16 vCPUs (AMD EPYC, Intel Xeon).", "rev-vdW-DF2 force constants of an adsorbate by finite differences in the DFT code (88 atoms): 244 s on 16 vCPUs (AMD EPYC)."]}